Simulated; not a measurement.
{"formula": "Rb4Ge(P2S6)2", "space_group": "C2/c", "property": "the gap and the moments in HISS, a hybrid with two range separations", "method": {"name": "a middle-range hybrid, starting from the crystal as relaxed in r²SCAN+rVV10", "program": "dft", "run_in": "HISS", "in_general": "HISS has exact exchange only at middle range (Lucero et al., 2012). Spin–orbit coupling and zero-point motion are left out. Allowing for those, in our tests it usually beat HSE06 in main-group semiconductors above 1.5 eV (tetrahedral ones mostly within 0.3), copper and silver halides, and wide-gap ionic crystals, though there it stays too narrow. Narrower gaps were too wide, and transition-metal oxides' by up to 3 eV. The DFT code gives the levels and the moments, and our own scripts find the band edges among them.", "caveats": ["The authors of HISS fitted its three parameters partly to the band gaps of a small set of solids, and this crystal may have been among them."]}, "notes": ["The DFT code calculated the crystal as relaxed in r²SCAN+rVV10, with no atom moved, in HISS, which has exact exchange only at middle range, on PBE: at most 36%, where two electrons are 0.8 Å apart, and none where they meet or are far apart."], "structure": {"cell": {"a": 12.175, "b": 7.989, "c": 23.532, "beta": 100.16}, "sites": [["Rb", "8f", 0.0913, 0.0756, 0.1874], ["Rb", "8f", 0.1873, 0.4783, 0.5479], ["Ge", "4e", 0, 0.5268, 0.25], ["P", "8f", 0.0913, 0.2959, 0.8726], ["P", "8f", 0.1483, 0.4357, 0.3843], ["S", "8f", 0.0442, 0.2997, 0.4204], ["S", "8f", 0.0693, 0.3414, 0.6809], ["S", "8f", 0.0705, 0.2141, 0.9484], ["S", "8f", 0.1425, 0.3686, 0.2936], ["S", "8f", 0.1843, 0.1656, 0.8267], ["S", "8f", 0.1938, 0.0624, 0.5779]], "relaxed_in": "r²SCAN+rVV10", "starting_structure": "a measured one from the Crystallography Open Database"}, "values": {"band_gap_by_HISS_in_eV": 3.6, "excess_of_the_least_direct_gap_over_the_band_gap_by_HISS_in_eV": 0.07}, "notes_on_the_results": {"notes": ["Band gap (HISS): 3.60 eV, indirect, from the zone-boundary point k = (0.5, 0.5, −0.5) to a point near k = (0, 0.08, 0). The least direct gap is 3.67 eV, at Γ. r²SCAN+rVV10's own gap is 2.44 eV, from a point near k = (0.48, 0, −0.48) to a point near k = (0, 0.08, 0), and its least direct gap is 2.46 eV. Here k is in the reciprocal axes of the conventional cell."]}, "run_times": {"this_calculation": ["HISS single point with band energies (42 atoms, 9 k-points, bands at 7 k-points): 7.6 min on 32 vCPUs (AMD EPYC)."]}}